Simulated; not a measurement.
{"formula": "HfV2", "space_group": "I4_122", "property": "magnetic ground state among collinear orders", "method": {"name": "r²SCAN", "program": "dft", "known_error": "On metals of V to Ni other than oxides and halides in our tests, it told rightly whether a magnet has a net moment or is an antiferromagnet in 82 of 96, made strong magnets' net moments 14% too large on average, and gave moments to 13 of 22 that have no magnetic order."}, "notes": ["The moments are spins alone, and a site's is that within a sphere whose radius is about 0.4 of its atom's shortest bond.", "The values with spin–orbit coupling rest on a further run, with no atom moved and the spins started along c. All the others leave it out.", "A real form can lie above another if it is made at high pressure or temperature. DFT can also misrank two forms, as r²SCAN puts rutile above anatase, and hcp Co above bcc.", "r²SCAN can give a metal moments that are too large, or that the real one lacks, and can choose the wrong order."], "caution": "Some of these results are doubtful; see the notes after them.", "values": {"magnetic_order": "antiferromagnetic", "kind_of_order_is_decided_in_this_method": true, "net_moment_μB_per_formula_unit": 0.0, "site_moments_μB": {"V": [1.07, -1.07]}, "with_spin_orbit": {"sizes_of_spin_moments_μB": {"V": 1.06}}, "without_it_on_the_same_k_points": {"sizes_of_spin_moments_μB": {"V": 1.07}}, "list_of_orders": [{"order": "spins opposed in half of the V–V pairs at 2.61 Å and half at 4.52 Å", "energy_meV_per_magnetic_atom": -4.3}, {"order": "spins opposed in 2/3 of the V–V pairs at 2.61 Å and 2/3 at 4.52 Å", "energy_meV_per_magnetic_atom": -3.0}, {"order": "parallel spins (0.8 μB on V)", "energy_meV_per_magnetic_atom": 0}, {"order": "spins opposed in 1/4 of the V–V pairs at 2.61 Å and half at 4.52 Å", "energy_meV_per_magnetic_atom": 1.3}, {"order": "the ground state's order (spins opposed in 2/3 of the V–V pairs at 2.61 Å and 1/3 at 4.52 Å)", "energy_meV_per_magnetic_atom": 21}]}, "structure": {"cell": {"a": 5.403, "c": 6.892}, "sites": [["Hf", "4a", 0, 0, 0], ["V", "8f", 0.5083, 0.25, 0.125]], "relaxed_in": "r²SCAN", "starting_structure": "a measured one from the Crystallography Open Database"}, "ground_state": {"method": "r²SCAN", "program": "dft", "energy_above_hull_meV_per_atom": 29}, "notes_on_the_results": {"notes": ["By their coarse meshes of k-points, the list's energies can be several meV off.", "The crystal's structure is within 0.1 Å of space group I4_1/amd.", "The crystal's relaxation began in space group Fd-3m with 6 atoms in the primitive cell, and didn't keep that symmetry.", "Another structure of this formula, one built by analogy with a form of ZrV₂, in space group P6_3/mmc, lies 8 meV per atom below the crystal.", "Spins are parallel out to 2.53 Å, and opposed in all of the V–V pairs at 2.62 Å and in all at 2.70 Å.", "This is the lowest state found from eight collinear starts. The list's distances and energies, per V, are from rougher runs with fewer k-points, on the structure relaxed from parallel spins. With the two compared states relaxed and with the full k-points, this state lies 21 meV per V below parallel spins. The order that is lowest in the list ends 13.0 meV per V above this one. The list leaves out further states, from +11.0 up.", "This order ends lower than in the list, after a relaxation that strains the crystal by up to 6.9% and shifts atoms by up to 0.04 Å."]}}